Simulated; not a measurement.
{"formula": "SrSnP", "space_group": "P4/nmm", "property": "electron–phonon coupling and superconductivity", "method": {"name": "Harmonic phonons and their coupling to the electrons by linear response in PBEsol, with spin–orbit coupling, and then the isotropic Eliashberg equations, with an assumed μ* of 0.13, the conventional value (arXiv:cond-mat/9604124), which we take at the phonons' root mean square energy", "program": "dft", "known_error": "In our tests on 11 heavy superconductors it gave 0.4 to 3.4 times the measured transition temperatures, and typically 0.8 times."}, "notes": ["The mesh of phonons stands for a supercell 12 Å wide. The electrons' smearing of 0.4 eV, with which the phonons were calculated, can hide a weak charge-density wave. For the sums over the Fermi surface, the phonons and their coupling were interpolated onto a much denser mesh.", "Our own script gets the gap at 0 K, which is Δ and not 2Δ, from the isotropic transition by Mitrović's fit, the coherence length from that gap, and the penetration depth from λ and the plasma energy, as means over directions for a crystal without defects.", "It's in PBEsol since the DFT code's linear response in r²SCAN doesn't take spin–orbit coupling."], "caution": "Some of these results are doubtful; see the notes after them.", "values": {"electron_phonon_coupling_lambda": 0.46, "lambda_by_the_element_that_moves": {"Sr": 0.09, "Sn": 0.32, "P": 0.05}, "three_lowest_branches_share_of_lambda_percent": 45, "most_strongly_coupled_share_of_the_zone_that_gives_half_of_lambda_percent": 41, "superconducting_temperature_K": 0.43, "superconducting_temperature_at_other_mu_star_K": {"0.10": 0.8, "0.16": 0.2}, "superconducting_temperature_anisotropic_K": 0.58, "superconducting_temperature_by_mcmillans_formula_K": 0.48, "superconducting_temperature_by_allen_and_dynes_formula_K": 0.49, "superconducting_gap_meV": 0.065, "london_penetration_depth_nm": 59, "coherence_length_nm": 1800, "sommerfeld_coefficient_with_phonon_enhancement_mJ_per_K2_per_mol_of_formula_units": 2.8, "states_of_both_spins_at_fermi_level_per_eV_per_atom": 0.27, "plasma_energy_eV": 4.1, "root_mean_square_fermi_speed_1e6_m_per_s": 0.8, "coupling_weighted_logarithmic_mean_phonon_energy_meV": 9.4, "coupling_weighted_root_mean_square_phonon_energy_meV": 13, "lambda_times_mean_square_phonon_energy_meV2": 77, "phonon_energy_below_which_half_of_lambda_lies_meV": 8.9, "highest_phonon_energy_meV": 46}, "measured": ["The measured electron–phonon coupling is 0.55, by McMillan's formula from the critical temperature, on a single crystal (Gui et al., arXiv:1808.03828, 2018).", "The measured superconducting critical temperature is 2.3 K, by heat capacity, on a single crystal (Gui et al., arXiv:1808.03828, 2018).", "The measured Sommerfeld coefficient is 2.77 mJ/K² per mole of formula units, by heat capacity, on a single crystal (Gui et al., arXiv:1808.03828, 2018).", "The coupling isn't measured directly. It is fitted to a tunnelling spectrum, or worked out from the critical temperature with an assumed Coulomb repulsion.", "A measured coefficient includes the enhancement of the electrons' mass by phonons and by spin fluctuations.", "Measured: Sommerfeld coefficient 0.923 mJ/(K² mol of atoms) (by heat capacity, on a single crystal).", "Measured: electron–phonon coupling constant 0.55 (tetragonal CaGaN type, single crystal, by McMillan's formula, heat capacity with inverted McMillan formula)."], "structure": {"origin_choice": 2, "cell": {"a": 4.356, "c": 8.938}, "sites": [["Sr", "2c", 0.25, 0.25, 0.1675], ["Sn", "2c", 0.25, 0.25, 0.5517], ["P", "2c", 0.25, 0.25, 0.8264]], "relaxed_in": "r²SCAN+rVV10", "starting_structure": "a calculated one from the Materials Project"}, "ground_state": {"method": "r²SCAN+rVV10", "program": "dft", "energy_above_hull_meV_per_atom": 0, "magnetic_order": "none"}, "notes_on_the_results": {"notes": ["The values aren't for the structure given, but for the one to which it relaxes again in PBEsol without dispersion forces or spin–orbit coupling, where its volume is 2.2% smaller.", "The anisotropic transition temperature is from equations that let the gap vary over the Fermi surface, and follow the density of states away from the Fermi level. At a quarter of that temperature, the middle 90% of the states at the Fermi level have gaps of 0.048 to 0.107 meV, a spread of 72% of their mean. With a transition under 1 K, that spread is unsure, and isn't among the values.", "With an eighth of the points on the mesh for the Fermi surface, λ comes out 2% lower, and the transition within 0.1 K. The full mesh's density of states is within 3% of the converged one. The phonons' own mesh wasn't refined. At q = (0, 0, 0.5), q = (0.5, 0, 0.5) and q = (0.5, 0.5, 0.5) in the reciprocal axes of the cell that is given, where a distortion would double the primitive cell, the phonons are merely interpolated, so an instability there could be missed."]}, "run_times": {"this_property": ["PBEsol single point, 2 runs (6 atoms): 5 s (64 k-points) and 10 s (512 k-points) on 4 vCPUs (AMD EPYC).", "PBEsol relaxation (6 atoms, 216 k-points, 6 steps): 11 s on 4 vCPUs (AMD EPYC).", "PBEsol+SOC DFPT electron–phonon coupling with its ground state, Boltzmann resistivity and Eliashberg equations (6 atoms, 216 k-points, 8-point q-mesh, 4,096-point fine k- and q-mesh): 20 min on 60 vCPUs (Intel Xeon).", "Together these used 20 vCPU-hours."]}}